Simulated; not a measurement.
{"formula": "Ca2Ir2O7", "space_group": "Fd-3m", "property": "magnetic moments under pressure", "method": {"name": "r²SCAN, from cells of slightly less and more volume with the shape and atoms relaxed, at 0 K", "program": "dft", "known_error": "In our tests of r²SCAN on three strongly magnetic metals, the net moment's fall with pressure was within 12% of the measured one in two of them, but three times too small in YFe₂, and in 29 crystals whose d ln m/d ln V was 1 or more, another meta-GGA found no magnetic order in half, and typically differed by a factor of two in the rest."}, "notes": ["The values leave out spin–orbit coupling.", "The remaining notes are on the crystal's structure and ground state.", "Without a U, r²SCAN can turn an insulating oxide or halide with moments into a metal.", "r²SCAN can give a metal moments that are too large, or that the real one lacks, and can choose the wrong order."], "caution": "The crystal's structure or ground state is in some doubt; see the notes after the results.", "values": {"log_moment_slope_with_log_volume": 1.15, "hydrostatic_bulk_modulus_GPa": 178}, "structure": {"origin_choice": 2, "cell": {"a": 10.189}, "sites": [["Ca", "16c", 0, 0, 0], ["Ir", "16d", 0.5, 0.5, 0.5], ["O", "8a", 0.125, 0.125, 0.125], ["O", "48f", 0.4279, 0.125, 0.125]], "relaxed_in": "r²SCAN", "starting_structure": "a calculated one from the Alexandria database"}, "ground_state": {"method": "r²SCAN", "program": "dft", "energy_above_hull_meV_per_atom": 0, "magnetic_order": "ferromagnetic"}, "notes_on_the_results": {"notes": ["With 2% less and more volume (steps of 0.02 in ln V), and the shape and atoms relaxed, in the same magnetic order, the pressure changes by +3.70 and −3.42 GPa, which is a bulk modulus of 178 GPa.", "The integral of the spin density's size, which is 0.08 μB per atom, changes by −2.63% when squeezed and by +1.99% when stretched, so d ln m/d ln V is 1.15. The net moment changes by −0.024 and +0.018 μB per formula unit.", "The remaining notes are on the crystal's structure and ground state.", "The moments vanish in a run with spin–orbit coupling, so the magnetic order that is given may exist only without it."]}, "run_times": {"this_property": ["r²SCAN relaxation in a fixed cell, 5 runs (22 atoms, 7×7×7 k-mesh, spin-polarised): from 23 s (1 step) to 42 s (3 steps) on 16 vCPUs (AMD EPYC), summing to 3.0 min."]}}